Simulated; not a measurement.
{"formula": "Li2PdO2", "space_group": "Immm", "property": "phonon spectrum", "method": {"name": "harmonic phonons by finite displacements in r²SCAN", "program": "The DFT code for the forces and phonopy 4.13 for the interpolation, with our own scripts for the force constants and sums", "known_error": "In our tests of r²SCAN on insulators without moments, the highest optical frequency at Γ, without any longitudinal shift, was typically 1.3% from the measured one (91 crystals) and the entropy at 298 K 1.2% (62), with nine in ten within about 6 and 4%, but one soft polar mode was 30% too low."}, "notes": ["The force constants are from frozen waves at 21 distinct wavevectors, on a superlattice that is at least 17 Å across.", "The LO–TO splitting is from Born charges and ε∞ found by perturbation theory with r²SCAN.", "The optical frequencies at Γ are without the shift of the longitudinal modes.", "The sums over the modes are given whether or not the crystal survives to each temperature, and leave out anharmonicity and thermal expansion.", "An instability between the calculated wavevectors could be missed, as could a weak one to a uniform strain.", "The Debye temperature is that of a Debye spectrum with the same mean frequency, and can lie far from the usual one, which rests on the sound waves.", "The dispersion's lines are in the reciprocal axes of the conventional cell, and run from Γ up to the wave that doubles the primitive cell. A point with * is interpolated, which is least sure for the lowest branches, and can make a real mode imaginary. At ζ = 0 the longitudinal modes have their shift for that direction.", "Wavevectors q are in the reciprocal axes of the conventional cell.", "The remaining notes are on the crystal's structure and ground state.", "In our tests on compounds of Rh, Ir, Pd, Pt or Au with oxygen or a halogen, the gap in r²SCAN was typically 30 to 50% narrower than HSE06's, which may itself be too wide."], "values": {"has_imaginary_modes": false, "highest_frequency_cm-1": 675, "optical_frequencies_at_gamma_cm-1": [236, 237, 293, 344, 353, 368, 465, 497, 506, 555, 562, 623], "highest_longitudinal_frequency_at_gamma_cm-1": 675, "frequencies_at_zone_boundary_cm-1": {"q = (0, 1/2, 1/2)": [76, 91, 125, 289, 289, 292, 327, 377, 404, 492, 499, 514, 533, 579, 623], "q = (0, 0, 1)": [86, 107, 111, 137, 217, 334, 344, 351, 386, 479, 533, 543, 588, 627, 642], "q = (1/2, 1/2, 0)": [117, 203, 279, 290, 305, 337, 345, 380, 425, 454, 496, 498, 569, 570, 574], "q = (1/2, 0, 1/2)": [126, 199, 207, 259, 292, 295, 322, 402, 413, 456, 465, 547, 576, 589, 590]}, "dispersion_cm-1": {"(ζ, 0, 0)": {"ζ = 0": [0, 0, 0, 236, 271, 293, 344, 353, 368, 465, 506, 555, 562, 623, 675], "ζ = 1/4*": [81, 127, 193, 205, 294, 305, 321, 362, 390, 457, 520, 548, 556, 613, 648], "ζ = 1/2*": [125, 199, 209, 259, 292, 292, 326, 405, 409, 444, 501, 518, 576, 588, 598], "ζ = 3/4*": [111, 134, 179, 199, 279, 307, 350, 352, 407, 458, 472, 549, 560, 608, 609], "ζ = 1": [86, 107, 111, 137, 217, 334, 344, 351, 386, 479, 533, 543, 588, 627, 642]}, "(0, ζ, 0)": {"ζ = 0": [0, 0, 0, 237, 243, 293, 344, 353, 368, 465, 497, 506, 562, 623, 637], "ζ = 1/4*": [50, 57, 89, 253, 295, 302, 328, 342, 382, 484, 498, 505, 552, 598, 630], "ζ = 1/2*": [92, 96, 103, 289, 292, 304, 319, 368, 411, 490, 498, 515, 533, 579, 624], "ζ = 3/4*": [103, 108, 116, 225, 239, 326, 330, 330, 426, 487, 512, 524, 541, 597, 654], "ζ = 1": [86, 107, 111, 137, 217, 334, 344, 351, 386, 479, 533, 543, 588, 627, 642]}, "(0, 0, ζ)": {"ζ = 0": [0, 0, 0, 236, 237, 293, 344, 353, 409, 497, 506, 555, 562, 623, 655], "ζ = 1/4*": [17, 36, 51, 214, 236, 309, 344, 349, 406, 484, 519, 551, 565, 625, 652], "ζ = 1/2*": [37, 70, 96, 176, 231, 332, 341, 343, 399, 475, 529, 546, 575, 628, 645], "ζ = 3/4*": [63, 96, 127, 137, 222, 335, 343, 346, 391, 476, 533, 543, 584, 628, 642], "ζ = 1": [86, 107, 111, 137, 217, 334, 344, 351, 386, 479, 533, 543, 588, 627, 642]}}, "density_of_states": {"bin_width_cm-1": 40, "percent_of_modes": [0, 2, 8, 4, 4, 4, 6, 10, 11, 8, 3, 6, 10, 7, 10, 5, 1]}, "mean_frequency_cm-1": 376, "mean_frequency_by_element_cm-1": {"Li": 404, "Pd": 190, "O": 440}, "debye_temperature_of_the_mean_frequency_K": 721, "widest_gap_cm-1": 0, "zero_point_energy_meV_per_atom": 69.9, "vibrational_free_energy_meV_per_atom": {"50 K": 70, "100 K": 69, "200 K": 62, "298 K": 48, "600 K": -30, "1000 K": -188}, "vibrational_entropy_J_per_K_mol_atoms": {"50 K": 0.8, "100 K": 3.4, "200 K": 10.2, "298 K": 16.8, "600 K": 31.7, "1000 K": 43.8}, "isochoric_heat_capacity_J_per_K_mol_atoms": {"50 K": 1.9, "100 K": 6.0, "200 K": 14.2, "298 K": 18.7, "600 K": 23.1, "1000 K": 24.2}, "isochoric_specific_heat_at_298_K_J_per_g_K": 0.614, "mean_on_site_force_constant_N_per_m": {"Li": 74, "Pd": 328, "O": 200}, "rms_displacement_along_one_axis_at_298_K_Å": {"Li": 0.108, "Pd": 0.07, "O": 0.079}, "rms_displacement_along_one_axis_at_0_K_Å": {"Li": 0.082, "Pd": 0.034, "O": 0.054}, "rms_displacement_by_axis_at_298_K_Å": {"Li": {"a": 0.112, "b": 0.095, "c": 0.115}, "Pd": {"a": 0.057, "b": 0.084, "c": 0.066}, "O": {"a": 0.07, "b": 0.091, "c": 0.075}}}, "structure": {"cell": {"a": 2.991, "b": 3.743, "c": 9.203}, "sites": [["Li", "4i", 0, 0, 0.2992], ["Pd", "2a", 0, 0, 0], ["O", "4j", 0.5, 0, 0.1509]], "relaxed_in": "r²SCAN", "starting_structure": "a measured one from the Crystallography Open Database"}, "ground_state": {"method": "r²SCAN", "program": "dft", "energy_above_hull_meV_per_atom": 0, "magnetic_order": "none"}, "notes_on_the_results": {"notes": ["The zone's boundary is listed only where a wave doubles the cell. The softest mode there has 82% of its kinetic energy on Pd and 13% on O. Pd moves furthest.", "The spectrum has no gap wider than 6 cm⁻¹."]}, "run_times": {"this_property": ["r²SCAN single point, 27 runs: from 7 s (5 atoms, 576 k-points) to 27 s (10 atoms, 288 k-points) on 4 vCPUs (AMD EPYC), summing to 8.3 min.", "r²SCAN single point, 80 runs: from 8 s (15 atoms, 192 k-points) to 24 s (30 atoms, 96 k-points) on 16 vCPUs (AMD EPYC), summing to 21 min.", "r²SCAN DFPT permittivity and Born charges with their ground state (5 atoms, 320 k-points, further k-points of its own for the field's response): 23 s on 4 vCPUs (AMD EPYC).", "phonopy, phonon spectrum and thermal properties from given force constants (5 atoms): 3 s on 4 vCPUs (AMD EPYC).", "phonopy, phonon density of states from given force constants (5 atoms): 3 s on 4 vCPUs (AMD EPYC).", "phonopy, phonon dispersion from given force constants (5 atoms): 2 s on 4 vCPUs (AMD EPYC).", "Together these used 6.2 vCPU-hours."]}}